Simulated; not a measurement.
{"formula": "Sr10Mg2Fe3Mo5O30", "space_group": "P-1", "property": "magnetic ground state among collinear orders", "method": {"name": "r²SCAN+U (U = 2.5 eV on Fe and 2.7 eV on Mo)", "program": "dft", "known_error": "On oxides and halides with a U in our tests, it told rightly whether a magnet has a net moment or is an antiferromagnet in 158 of 184, missed measured ordered moments by 0.3 μB on average, and gave an order to 10 of 11 that really have none. Its competing phases and elements may have used any of our builds. Put on one zero, their energies agreed within 0.13 meV per atom in nine of ten, but about one magnetic run in fifty ended in another state."}, "notes": ["The moments are spins alone, and a site's is that within a sphere whose radius is about 0.4 of its atom's shortest bond. That holds only a third to three quarters of a 4d or 5d ion's spin.", "A label such as Fe1 counts that element's sites, in the structure's order.", "The crystal's structure is within 0.1 Å of space group C2/m.", "The gap in r²SCAN+U may be too narrow, but a U on Mo or W can also open a gap in a crystal that is really a metal."], "caution": "Some of these results are doubtful; see the notes after them.", "values": {"magnetic_order": "antiferromagnetic", "kind_of_order_is_decided_in_this_method": true, "net_moment_μB_per_formula_unit": 0.0, "site_moments_μB": {"Fe1": [3.95, -3.95], "Fe2": [3.92, -3.92], "Mo1": [0.48, -0.48], "Mo2": [0.47, -0.47], "O3": [0.1, -0.1], "O4": [0.04, -0.04], "O11": [0.07, -0.07], "O6": [0.08, -0.08], "O7": [0.09, -0.09], "O8": [0.12, -0.12, 0.09, -0.09], "O10": [0.07, -0.07], "O5": [0.1, -0.1], "O12": [0.03, -0.03], "O13": [0.04, -0.04], "O15": [0.13, -0.13, 0.08, -0.08]}, "list_of_orders": [{"order": "the ground state's order (spins opposed in half of the Fe–Mo pairs at 3.91 Å, all at 3.94 Å, all at 3.96 Å, half at 4.01 Å and none of the Mo–Mo pairs at 5.45 Å)", "energy_meV_per_magnetic_atom": -176}, {"order": "spins opposed in half of the Fe–Mo pairs at 3.91 Å, half at 3.94 Å, half at 3.96 Å, half at 4.01 Å and all of the Mo–Mo pairs at 5.45 Å", "energy_meV_per_magnetic_atom": -171}, {"order": "spins opposed in half of the Fe–Mo pairs at 3.91 Å, none at 3.94 Å, none at 3.96 Å, half at 4.01 Å and none of the Mo–Mo pairs at 5.45 Å", "energy_meV_per_magnetic_atom": -167}, {"order": "spins opposed in all of the Fe–Mo pairs at 3.91 Å, all at 3.94 Å, all at 3.96 Å, all at 4.01 Å and all of the Mo–Mo pairs at 5.45 Å", "energy_meV_per_magnetic_atom": -60}, {"order": "parallel spins", "energy_meV_per_magnetic_atom": 0}]}, "structure": {"cell": {"a": 8.002, "b": 9.656, "c": 9.638, "alpha": 79.91, "beta": 65.49, "gamma": 65.61}, "sites": [["Sr", "2i", 0.0497, 0.0961, 0.3036], ["Sr", "2i", 0.1495, 0.298, 0.8979], ["Sr", "2i", 0.247, 0.5007, 0.4994], ["Sr", "2i", 0.3457, 0.703, 0.1032], ["Sr", "2i", 0.451, 0.9022, 0.6968], ["Mg", "2i", 0.2022, 0.3978, 0.1979], ["Fe", "1a", 0, 0, 0], ["Fe", "2i", 0.3999, 0.8046, 0.3998], ["Mo", "1d", 0.5, 0, 0], ["Mo", "2i", 0.0975, 0.2054, 0.5999], ["Mo", "2i", 0.3007, 0.5988, 0.7999], ["O", "2i", 0.0567, 0.6144, 0.2717], ["O", "2i", 0.0573, 0.6035, 0.8043], ["O", "2i", 0.0767, 0.0766, 0.7801], ["O", "2i", 0.1276, 0.32, 0.419], ["O", "2i", 0.1539, 0.795, 0.396], ["O", "2i", 0.1471, 0.7817, 0.9259], ["O", "2i", 0.255, 1.0133, 0.4737], ["O", "2i", 0.247, -0.0015, 0.0046], ["O", "2i", 0.2783, 0.4737, 0.9753], ["O", "2i", 0.3229, 0.7267, 0.6201], ["O", "2i", 0.3482, 0.2075, 0.5963], ["O", "2i", 0.3513, 0.1753, 0.1239], ["O", "2i", 0.4518, 0.4255, 0.6709], ["O", "2i", 0.4636, 0.3938, 0.2015], ["O", "2i", 0.4791, 0.8668, 0.1847]], "relaxed_in": "r²SCAN+U (U = 2.5 eV on Fe and 2.7 eV on Mo)", "starting_structure": "a calculated one from the Materials Project"}, "ground_state": {"method": "r²SCAN+U", "program": "dft", "energy_above_hull_meV_per_atom": 5}, "notes_on_the_results": {"notes": ["By their coarse meshes of k-points, the list's energies can be several meV off.", "The crystal's relaxation moved far from the starting structure.", "Spins are opposed in half of the Fe2–Mo1 pairs at 3.90 Å and in all of the Fe1–Mo2 pairs at 3.94 Å. The pairs that O bridges at over 140° are Fe–O–Mo at 3.90 Å (160°) and 4.00 Å (178°), half opposed; Fe–O–Mo at 3.94 Å (163 to 166°) and 3.98 Å (176°), all opposed; and Fe–O–Mo at 4.02 Å (177°), all parallel.", "This is the lowest state found from 25 collinear starts. The list's distances and energies, per magnetic atom, are from rougher runs with fewer k-points, on the structure to which parallel spins first relaxed. With the two compared states relaxed and with the full k-points, this state lies 50 meV per magnetic atom below parallel spins. The list leaves out further states, from −55 up. The atoms that count as magnetic here are all of the Fe and 3/5 of the Mo.", "In its magnetic order, a distortion shifts atoms by up to 0.02 Å, which is averaged out in the structure that is given. Before that averaging, Fe1 has 6 O at 1.97 to 2.04 Å.", "The list's differences are far larger than the final runs', so its states probably have other fillings of the orbitals, and those differences aren't couplings of the spins.", "The electrons with a U may settle in several states, and this is the lowest that a search found in this cell."]}}